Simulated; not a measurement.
{"formula": "Ca2Au4Al5", "space_group": "Fmmm", "property": "Mössbauer parameters", "of": {"nucleus": "197Au"}, "method": {"name": "r²SCAN", "program": "dft", "known_error": "Those of linear gold(I) were 11 to 38% too small, and those of square-planar gold(III) up to 1.9 mm/s off, most of all where the measured one is near zero."}, "notes": ["Spin–orbit coupling is left out, which can move the gradients at and beside Au. In our tests it moved some heavy elements' by next to nothing, and Bi's in Bi₂Se₃ by over half.", "The line was fitted to shifts from −1.47 to +2.45 mm/s, so one outside that range may be further off."], "structure": {"cell": {"a": 5.487, "b": 9.595, "c": 16.627}, "sites": [["Ca", "8i", 0, 0, 0.3757], ["Au", "16m", 0, 0.1596, 0.131], ["Al", "4a", 0, 0, 0], ["Al", "8e", 0.25, 0.25, 0], ["Al", "8f", 0.25, 0.25, 0.25]], "relaxed_in": "r²SCAN", "starting_structure": "a calculated one from the Alexandria database"}, "values": {"sites": {"Au": {"isomer_shift_mm_per_s": null, "quadrupole_splitting_mm_per_s": -2.28, "Vzz_1e21_V_per_m2": -21.4, "asymmetry": 0.19, "Vzz_axis": "at 34° to its shortest bond (to Al)"}}}, "ground_state": {"method": "r²SCAN", "program": "dft", "energy_above_hull_meV_per_atom": 79, "magnetic_order": "none"}, "notes_on_the_results": {"notes": ["The parameters are for atoms at rest. Velocities are for the γ ray of 77.3 keV. The splitting has the sign of eQVzz, for the ground level's tabulated quadrupole moment Q of +547 mb (Stone, IAEA, INDC(NDS)-0833, 2021).", "At Au the isomer shift comes out as +4.34 mm/s.", "By Löwdin's projections in the DFT code, Au's d orbitals hold 9.60 electrons, and dxy + dx²−y² − (dxz + dyz)/2 − dz² is +0.08, with z along the axis of Vzz. These counts move charge from anions to cations, so they compare only between sites with like neighbours, and to about 0.03 electron. A positive imbalance makes Vzz more positive, but uneven p orbitals, which aren't counted, often outweigh it.", "The isomer shift is against a source in Pt, from the density at the nucleus by a straight line that is fitted to the measured shifts of 12 sites. It misses those by nearly a fifth of their range, so the shift isn't given as a value."]}, "run_times": {"this_property": ["r²SCAN single point with electric field gradients (11 atoms, 1,029 k-points): 1.9 min on 4 vCPUs (Intel Xeon).", "r²SCAN single point with electric field gradients on a coarser k-mesh as a check (11 atoms, 405 k-points): 35 s on 4 vCPUs (Intel Xeon).", "r²SCAN single point (11 atoms, 405 k-points): 42 s on 4 vCPUs (Intel Xeon).", "Together these used 13 vCPU-minutes."]}}